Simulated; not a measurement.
{"formula": "CrNi3Ir", "space_group": "P2_1/m", "property": "relaxed structure and formation energy", "method": {"name": "r²SCAN", "program": "dft", "known_error": "On magnetic metals in our tests, it missed measured formation enthalpies by 0.08 eV per atom and volumes by 2% on average. Its competing phases and elements may have used any of our builds. Put on one zero, their energies agreed within 0.13 meV per atom in nine of ten, but about one magnetic run in fifty ended in another state."}, "notes": ["A learned potential took the relaxation's first steps, and DFT finished it. No distortion of lower symmetry was looked for, except any that an order of spins or orbitals brings, so the crystal may be unstable against one.", "The values with spin–orbit coupling rest on a further run, with no atom moved and the spins started along c. All the others leave it out.", "The hull is built from a list of measured and predicted phases of these elements, in the same method. Most of those were relaxed by a learned potential and then loosely by DFT, which in a few left the potential's cell as it was.", "In our tests the cohesive energies of 22 transition metals missed by 0.4 eV per atom on average, and a compound carries its elements' errors in proportion.", "The states at the Fermi level are averaged over about 0.1 eV.", "A label such as Ni1 counts that element's sites, in the structure's order.", "The formation energy is relative to antiferromagnetic bcc Cr, ferromagnetic fcc Ni and fcc Ir.", "Our list of phases has no other structure of this formula, so none was compared.", "r²SCAN puts the magnetic metals Cr, Fe and Co too low in energy beside many of their compounds, so one that has been made can seem unstable, most of all where that element is among its competing phases. In our tests, the formation energies of CoSb, Co₂P, Zr₂Co, HfCo₂, FeGe, FeSi and Cr₃Si lay about 0.1 to 0.2 eV per atom above measured ones, but those of Pt's alloys with Cr or Fe (CrPt₃, FePt, FePt₃ and Fe₃Pt) lay about as far below.", "r²SCAN can give a metal moments that are too large, or that the real one lacks, and can choose the wrong order."], "values": {"formation_energy_eV_per_atom": 0.007, "energy_above_hull_meV_per_atom": 107, "cohesive_energy_eV_per_atom": 4.91, "band_gap_eV": 0.0, "states_at_fermi_level_per_eV_per_atom": 1.11, "unenhanced_sommerfeld_coefficient_mJ_per_K2_per_mol_of_atoms": 2.62, "density_g_per_cm3": 11.85, "volume_Å3_per_atom": 11.78, "magnetic_order": "antiferromagnetic", "kind_of_order_is_decided_in_this_method": true, "net_moment_μB_per_formula_unit": 0.0, "formation_energy_with_spin_orbit_eV_per_atom": 0.002, "band_gap_with_spin_orbit_eV": 0.0, "states_at_fermi_level_with_spin_orbit_per_eV_per_atom": 1.12, "dimensions_of_bonding": 3, "is_polar": false, "nearest_neighbours_Å": {"Ni–Ni": 2.49, "Cr–Ir": 2.53, "Ni–Ir": 2.53}, "neighbours": {"Cr": "2 Ir at 2.53 and 2.55 Å, 8 Ni at 2.54 to 2.64 Å and 2 Cr at 2.59 Å [anticuboctahedron]", "Ni1": "7 Ni at 2.49 to 2.56 Å, 4 Ir (2 at 2.55 and 2 at 2.61 Å) and 1 Cr at 2.58 Å [anticuboctahedron]", "Ni2": "5 Ni at 2.49 to 2.60 Å, 3 Ir (2 at 2.53 and 1 at 2.54 Å) and 4 Cr (3 at 2.54 and 1 at 2.64 Å) [anticuboctahedron]", "Ni3": "6 Ni at 2.49 to 2.60 Å, 3 Ir at 2.53 Å and 3 Cr (2 at 2.55 and 1 at 2.63 Å) [anticuboctahedron]", "Ir": "10 Ni at 2.53 to 2.61 Å and 2 Cr at 2.53 and 2.55 Å [anticuboctahedron]"}, "shortest_distances_of_other_pairs_Å": {"Ir–Ir": 3.61}, "lowest_mixture_of_other_formulas": [{"formula": "Ni", "share_of_atoms": 0.6}, {"formula": "CrIr", "space_group": "Pmma", "share_of_atoms": 0.4, "formation_energy_eV_per_atom": -0.249, "structure_is_by_analogy": true}], "energy_above_that_mixture_meV_per_atom": 107}, "structure": {"cell": {"a": 4.459, "b": 4.134, "c": 6.763, "beta": 109.1}, "sites": [["Cr", "2e", 0.1421, 0.25, 0.1048], ["Ni", "2e", 0.3452, 0.25, 0.5085], ["Ni", "2e", 0.5271, 0.25, 0.8986], ["Ni", "2e", 0.9275, 0.25, 0.6925], ["Ir", "2e", 0.7398, 0.25, 0.2963]], "relaxed_in": "r²SCAN", "before_relaxation": {"source": "a calculated one from the Alexandria database", "space_group": "P2_1/m", "cell": {"a": 4.453, "b": 4.111, "c": 6.78, "beta": 108.6}, "sites": [["Cr", "2e", 0.1335, 0.25, 0.1025], ["Ni", "2e", 0.3379, 0.25, 0.5054], ["Ni", "2e", 0.5415, 0.25, 0.9042], ["Ni", "2e", 0.9239, 0.25, 0.698], ["Ir", "2e", 0.7342, 0.25, 0.2939]]}}, "run_times": {"relaxation_and_ground_state": ["The learned potential PET-OMat, first guess at the structure, which DFT may not use (10 atoms): 8 s on 4 vCPUs (AMD EPYC).", "r²SCAN single point, 2 runs (10 atoms): 21 s (378 k-points, light settings) and 30 s (72 k-points, spin-polarised) on 4 vCPUs (Intel Xeon).", "r²SCAN single point, 85 runs (spin-polarised): from 8 s (10 atoms, 324 k-points, light settings) to 61 s (10 atoms, 768 k-points) on 16 vCPUs (Intel Xeon), summing to 37 min.", "r²SCAN relaxation, 6 runs (spin-polarised): from 27 s (20 atoms, 168 k-points, 5 steps) to 57 s (10 atoms, 324 k-points, 8 steps) on 16 vCPUs, summing to 3.8 min.", "r²SCAN single point, 20 runs (10 atoms, spin-polarised, light settings): from 72 s (378 k-points) to 6.6 min (324 k-points) on 16 vCPUs (Intel Xeon), summing to 54 min.", "r²SCAN single point with band energies (20 atoms, 384 k-points, bands at 270 k-points, spin-polarised): 1.8 min on 16 vCPUs (Intel Xeon).", "r²SCAN single point with density of states (20 atoms, 105 k-points, 840-point k-mesh for the density of states, spin-polarised): 2.1 min on 16 vCPUs (Intel Xeon).", "r²SCAN+SOC single point with density of states (20 atoms, 105 k-points, 840-point k-mesh for the density of states): 3.8 min on 16 vCPUs (Intel Xeon).", "Together these used 27 vCPU-hours."]}}